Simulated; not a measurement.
{"fragment": "CH3C(C)CHC(C)CH", "formula": "C7H5", "face": "Ru(0001)", "about": "Part of a network of reactions for the thermal atomic layer deposition of Ru on itself. The slab was cut from the crystal at rev-vdW-DF2's lattice (a = 2.711, c = 4.276 Å), and is 6.4 Å thick, with its lowest 50% of atoms held. In rev-vdW-DF2's tests of this slab with Cl, CO and an adatom, a finer k-mesh than the energies' moved an energy of adsorption by up to 0.01 eV (0.5%), a wider cell (where the site was the same) by 0.01 eV (0.6%), and more held layers by 0.07 eV (3.3%), where the percentages are of those energies' mean size.", "method": "Plane-wave PAW DFT. rev-vdW-DF2 made the structures and vibrations, from starts that learned potentials proposed, and r²SCAN+rVV10, optB88-vdW and RPBE are single points on those structures. optB88-vdW is close kin to rev-vdW-DF2, so their agreement shows little, and RPBE has no dispersion, so it binds large fragments too weakly. A star marks what is adsorbed. Each fragment is alone in its cell on a clean face, where a film that grows is crowded and rough. Energies are electronic, with no zero-point energy unless they say so. The slab is Ru64, with its lowest 32 atoms held, in a cell of 1.02 nm² by 25 Å, with a dipole correction. Its k-mesh is 2×2 shifted for structures and 3×3 shifted for energies, which are extrapolated from a Gaussian smearing of 0.2 eV. Each energy had a search for lower electronic states. rev-vdW-DF2's also tested for a magnet, and the other methods have spin only where it found one. Free molecules and solids were relaxed in rev-vdW-DF2 too, in cells and meshes of their own, and each method has one cutoff for them and the slab. Atoms count as bonded within 1.22 times the sum of their covalent radii plus 0.1 Å, and hollows of different stacking aren't told apart. Wavenumbers are with the slab held still, so by the reduced mass the stretch of a bond to one of its atoms is too low, by up to about half where that atom is much the lighter.", "search": "The learned potential PET-MAD relaxed 112 starts, which were made by docking it at random sites. It then tried 96 changes to the lowest. Another learned potential relaxed 144 more starts. DFT relaxed 5 of the proposed structures.", "known_errors": ["Against 9 binding energies of H, O and small molecules on Ru, Rh and Ir, derived from measurements, the mean absolute error was 0.33 eV (29% of the mean size) in rev-vdW-DF2, 0.49 (43%) in r²SCAN+rVV10, 0.33 (29%) in optB88-vdW and 0.29 (25%) in RPBE. In rev-vdW-DF2, all of them were too strong. RPBE's error is mostly that of NH₃ and two alkanes, which it binds too weakly or not at all. In rev-vdW-DF2, 7 differences between them of over 0.2 eV (0.61 on average) were 25% off, and 100% had the right sign. So rev-vdW-DF2 missed our pass mark (0.2 eV and 25%, with differences under 50% off and 85% right in sign). Trends between faces are barely tested. No measured case had a halogen, a precursor or a large ligand, or was on Mo or a compound.", "A random 75 early fragments were searched again, about three times as hard and from another seed. In rev-vdW-DF2 that found a state over 0.1 eV lower (3% of a mean formation energy) in 6 of them, by at most 0.8 eV. The larger ones among them had had about 50 to 65 starts on PET-MAD, where later ones have 112."], "first_starts_that_became_something_else_on_PET-MAD": {"cyclo[C(C)CHC(CH3)CCH]*": 7, "CH3C(C)CHCCCH*": 4, "cyclo[C(CH3)CCH(C(C)(CH))]*": 3, "CH3C(C)CHCHCC*": 3, "others": 1}, "formation_energy_eV": {"reaction": "7 CH4(g) → CH3C(C)CHC(C)CH* + 11.5 H2(g)", "rev-vdW-DF2": 6.18, "r²SCAN+rVV10": 6.88, "optB88-vdW": 6.42, "RPBE": 8.72, "range": "2.54 eV, 36% of their mean size (0.70 eV without RPBE)", "signs": "agree"}, "in_rev-vdW-DF2": {"bonded": "C to 3 Ru (×2); C to 1 Ru (×2); C to 2 Ru", "bonds_to_the_slab_Å": {"C1–Ru(s)": [1.96, 1.98, 2.17], "C2–Ru(s)": [2.09], "C3–Ru(s)": [2.1, 2.18], "C7–Ru(s)": [2.29], "C8–Ru(s)": [2.0, 2.02, 2.09]}, "own_bonds_Å": {"C1–C2": 1.45, "C2–C3": 1.49, "C2–C5": 1.46, "C5–C7": 1.44, "C7–C8": 1.44, "C7–C9": 1.51}, "bader_charge_e": -1.3, "bader_charges_e": {"C1": -0.45, "C2": -0.07, "C3": -0.35, "C5": -0.06, "C7": -0.05, "C8": -0.48, "C9": 0.03}, "work_function_eV": {"clean": 5.3, "with_it": 4.64}, "d_band_centre_of_the_bonded_atoms_when_clean_eV": -1.46, "largest_move_of_a_slab_atom_Å": 0.15, "wavenumbers_cm-1": "114 163 183 198 246 282 331 390 454 479 492 538 548 605 634 685 699 833 906 927 995 1002 1031 1103 1169 1263 1288 1349 1370 1415 1428 2811 2921 2984 3009 3024", "poses_and_their_eV_above_it_on_the_structures_mesh": [["C to 3 Ru (×2); C to 1 Ru (×2); C to 2 Ru", 0.0], ["C to 3 Ru (×2); C to 1 Ru; C to 2 Ru", 0.16], ["C to 3 Ru (×3); C to 1 Ru (×3); H to 1 Ru", 0.23], ["C to 3 Ru (×2); C to 1 Ru (×3); C to 2 Ru", 0.29]], "structure_Å": "C1 0.00 0.00 1.24; C2 -0.03 1.24 1.98; C3 -1.21 2.08 1.65; H4 -1.28 3.04 2.22; C5 1.26 1.80 2.38; H6 1.24 2.76 2.91; C7 2.55 1.16 2.28; C8 2.77 0.09 1.34; C9 3.63 1.60 3.24; H10 4.63 1.31 2.87; H11 3.62 2.69 3.39; H12 3.48 1.11 4.22; Ru(s) -1.36 -0.76 0.05; Ru(s) 0.10 1.74 -0.05; Ru(s) 1.44 -0.75 0.11; Ru(s) -2.61 1.65 0.15; Ru(s) 2.79 1.75 0.08; Ru(s) 4.17 -0.69 0.12"}, "run_times": ["a search for a fragment's poses with the learned potential PET-MAD (76 atoms): 493 s on 16 vCPUs (AMD EPYC).", "relaxations with a learned potential, and not DFT (76 atoms): 26 s on one shared H100.", "rev-vdW-DF2 relaxation of a slab, 6 runs (64 to 76 atoms): 29 to 107 s each on 16 vCPUs (AMD EPYC).", "rev-vdW-DF2 single point on a slab, with a search for lower electronic states, 3 runs (64 to 76 atoms): 18 to 319 s each on 16 vCPUs (AMD EPYC).", "r²SCAN+rVV10 single point on a slab, with a search for lower electronic states, 2 runs (64 to 76 atoms): 115 to 142 s each on 16 vCPUs (AMD EPYC).", "optB88-vdW single point on a slab, with a search for lower electronic states, 2 runs (64 to 76 atoms): 35 to 45 s each on 16 vCPUs (AMD EPYC).", "RPBE single point on a slab, with a search for lower electronic states, 2 runs (64 to 76 atoms): 31 to 41 s each on 16 vCPUs (AMD EPYC).", "rev-vdW-DF2 force constants of an adsorbate by finite differences in the DFT code, 2 runs (76 atoms): 451 to 486 s each on 16 vCPUs (AMD EPYC)."]}